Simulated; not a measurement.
{"formula": "C4H6N7NaO2", "space_group": "P2_1/c", "property": "point defect", "of": {"defect": "Na vacancy"}, "method": {"name": "r²SCAN+rVV10 supercell at one k-point, searched from several starting structures in PBEsol, corrected for its size, and set against HSE06's band edges", "program": "VASP 6.6.1, with our DFT code for the band edges and the permittivity, and pydefect 0.10.1 for the correction"}, "notes": ["Charges from +3 to −1 were calculated, in a supercell of 160 atoms whose images lie 10.6 Å apart. There, at one mean-value k-point, away from Γ, VASP relaxed eight defect structures with PBEsol, and then, with r²SCAN+rVV10, the best at each charge that the defect held. A relaxation stops, often at its first step in the second functional, once it is predicted to gain under 4 meV more in the first or 8 meV in the second, and that gain is counted. One that runs out of steps may have up to 50 meV left. The size correction (after Kumagai and Oba) uses a static permittivity of 3.9 to 5.0 by axis.", "The remaining notes are on the crystal's structure and ground state.", "The gap in r²SCAN+rVV10 is typically 20 to 30% too narrow, by our tests."], "caution": "Some of these results are doubtful; see the notes after them.", "values": {"stable_charges": null, "transition_levels": null, "formation_energy_with_fermi_level_at_valence_band_top_eV": null, "formation_energy_with_fermi_level_in_mid_gap_eV": null}, "structure": {"cell": {"a": 7.972, "b": 6.94, "c": 14.892, "beta": 114.51}, "sites": [["Na", "4e", 0.1019, 0.2459, 0.0211], ["C", "4e", 0.2726, 0.1119, 0.87], ["C", "4e", 0.3309, 0.6735, 0.9516], ["C", "4e", 0.3659, 0.0028, 0.7351], ["C", "4e", 0.4754, 0.7356, 0.5356], ["O", "4e", 0.1113, 0.9475, 0.1077], ["O", "4e", 0.3429, 0.1375, 0.6618], ["N", "4e", 0.074, 0.5557, 0.8543], ["N", "4e", 0.1619, 0.6301, 0.9447], ["N", "4e", 0.1846, 0.5544, 0.8092], ["N", "4e", 0.3512, 0.1991, 0.9567], ["N", "4e", 0.3477, 0.6283, 0.8686], ["N", "4e", 0.3915, 0.0951, 0.8283], ["N", "4e", 0.4458, 0.6742, 0.6121], ["H", "4e", 0.1357, 0.5369, 0.6776], ["H", "4e", 0.1328, 0.0606, 0.8349], ["H", "4e", 0.2283, 0.6045, 0.6104], ["H", "4e", 0.2429, 0.5859, 0.2145], ["H", "4e", 0.4584, 0.1389, 0.6507], ["H", "4e", 0.4874, 0.5866, 0.2509]], "relaxed_in": "r²SCAN+rVV10", "starting_structure": "a measured one from the Crystallography Open Database"}, "ground_state": {"method": "r²SCAN+rVV10", "program": "our DFT code", "energy_above_hull_meV_per_atom": 222, "magnetic_order": "none"}, "notes_on_the_results": {"notes": ["The band edges are HSE06's, by our DFT code, 5.0 eV apart. Aligned by the mean electrostatic potential, HSE06's valence-band top lies 0.41 eV below r²SCAN+rVV10's, and its conduction-band bottom 0.49 eV above r²SCAN+rVV10's, whose gap is 4.13 eV with the supercell's settings. Unless it is said below, a deep level stays put while those edges move, so its depth changes by that edge's shift.", "The defect's levels aren't settled, since at a charge of +3, +1 and 0 a run didn't finish or didn't settle.", "The study goes on without counting those runs of the defect, so none of the numbers below is settled. That leaves no calculated state at a charge of +3 and +1, though one there may be stable. It may lie far lower, so any formation energy below may be far too high, and any charge beyond those that were calculated is a guess. As the Fermi level rises through the gap, the defect's charge goes from 0 to −1. (0/−1) lies 2.01 eV above the valence-band top and 3.02 eV below the conduction-band bottom: its hole traps itself on a single O (one with 1 C and 1 H neighbours). That comes from the closed shell's own orbital, counted from the band edge, which avoids the self-interaction that spreads such a carrier. This level moves with that edge, so HSE06's shift is no part of its depth.", "At a charge of −1, its 3 nearest O (at first 2.32 to 2.42 Å away) move by up to 0.5 Å outwards and 0.1 Å inwards, its 2 nearest N (at first 2.51 to 2.56 Å away) move about 0.1 Å outwards, and its 3 nearest H (at first 2.73 to 2.81 Å away) move by up to 0.1 Å outwards and 0.2 Å inwards. At a charge of 0 the defect has the trapped hole. 72% of its orbital is on one O, with 9% on one H nearby. The O's bond to H, of 0.99 Å, lengthens by 0.60 Å, and its bond to C, of 1.39 Å, shortens by 0.06 Å. The angle between those two bonds opens from 108° to 128°. A bond forms between one H and one N, which close from 1.82 to 1.04 Å.", "Formation energy, not settled: 1.59 eV with the Fermi level in mid-gap (2.10 eV at the valence-band top and −0.92 eV at the conduction-band bottom), with a chemical potential, counted from the element at 0 K, of −2.32 eV for Na, in equilibrium with elemental C, solid C₃H₆N₆, solid NaCON from our own calculations and solid NaC₃H₂O₃N₃·H₂O from the Materials Project. By these energies the crystal can't form from H₂, N₂ and O₂ at 1000 K and 1 bar (−0.71 eV for H, −1.03 eV for N and −1.10 eV for O), so, of the growths that its competing phases allow, the one that needs the least of those gases is taken, whether or not it is the best. Where the energy is below zero, the defect would form until it had moved the Fermi level. These energies put the crystal 218 meV per atom above its competing phases of other formulas, so it is taken as level with them, which narrows the chemical potentials' range or fixes them.", "At a charge of 0 the defect can capture an electron from the conduction-band bottom, which frees 3.02 eV. Its luminescence isn't settled, since its levels aren't, so these numbers are only for information. The atoms then move, by 3.1 amu^½ Å in mass-weighted distance, and give 1.73 eV to phonons, so the emission peaks at 1.29 eV. Of that relaxation, 0.23 eV is the correction for the cell's size, mostly for the ions' polarisation beyond it. The motion and its forces are only those within the cell. By the forces that set off that motion, the phonons' mean energy is 116 meV, and so the Huang–Rhys factor is 15. That makes the band 1.05 eV wide at half its height in the cold, and 1.06 eV at 300 K. The two states' parabolas cross 0.24 eV up, which is the classical barrier to capture without light. Any error in HSE06's gap passes into these energies.", "At a charge of +3, +1 and 0 at least one starting structure didn't settle, or rearranged the whole cell, and is left out.", "These further numbers aren't settled. A state at a charge of 0 isn't counted, since some of the charge is in a band. If it is counted, then by r²SCAN+rVV10's own states, at 0 and −1, without the trapped one, (0/−1) lies 0.45 eV above the valence-band top. A carrier in a wide orbital is counted from its band edge there, and moves with it from r²SCAN to HSE06. The energy of so spread a hole depends on the cell. At its one k-point, the perfect crystal's highest filled level lies 0.00 eV below the valence-band top."], "on_the_method": {"known_error": "This sort of defect wasn't checked systematically, but donors' levels deeper than 0.1 eV were 0.4 eV from measured ones on average, and anion vacancies' 0.6 eV; formation energies were 0.5 eV off for Schottky and Frenkel pairs, nearly all in halides, and a like calculation of neutral oxygen vacancies was 0.8 eV off."}}, "run_times": {"this_property": ["Our DFT code, r²SCAN single point, 2 runs (80 atoms): 11 s (18 k-points) and 20 s (60 k-points) on 16 vCPUs (AMD EPYC).", "Our DFT code, r²SCAN single point with band energies, 7 runs (80 atoms): from 12 s (18 k-points, bands at 10 k-points) to 35 s (18 k-points, bands at 67 k-points) on 16 vCPUs (AMD EPYC), summing to 2.5 min.", "Our DFT code, HSE06 single point with band energies (80 atoms, 8 k-points, bands at 3 k-points): 3.2 min on 32 vCPUs (AMD EPYC).", "Our DFT code, r²SCAN DFPT Γ-point phonons, permittivity and Born charges with their ground state (80 atoms, 18 k-points, further k-points of its own for the field's response): 5.9 min on 16 vCPUs (AMD EPYC).", "pydefect, finite-size charge corrections, 31 runs: 2 to 16 s each on 4 vCPUs, summing to 3.3 min.", "Its runs, timed or not, include those on the perfect crystal, and any on an element, but not those behind its hull of competing phases."]}}